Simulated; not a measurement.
{"property": "hyperfine couplings of a paramagnetic defect, as ESR and ENDOR would see them", "host": "α-Al₂O₃", "formula": "Al2O3", "defect": "Cr on a site of Al", "symbol": "Cr_Al", "charge": -2, "spin_S": "5/2", "method": "Every coupling is calculated by DFT, and not measured, in the plane-wave PAW program VASP 6.6.1 (a patched build), with the tensors as in Szász, Hornos, Marsman and Gali (Phys. Rev. B 88, 075202). Each is under its method's name: the screened hybrid HSE06; DD-PBE0, an unscreened hybrid with a share of 1/ε∞ = 0.322 of exact exchange (with ε∞ from r²SCAN in our DFT code); the meta-GGA r²SCAN; or the GGA PBEsol. With less exact exchange a trapped carrier tends to spread further. The cell has 190 sites, on r²SCAN's lattice from our DFT code, with the Γ point alone, a cutoff of 400 eV and the PAW files Al_GW, Cr_pv and O. The starting structure and the spin came from an earlier search over sites, shapes and spins, in r²SCAN and HSE06 in our DFT code. HSE06 relaxed it at that spin, aiming at forces under 0.05 eV/Å. Each method was then made self-consistent at that one structure and spin, from HSE06's orbitals. The contact term includes VASP's perturbative term for the core's polarisation at Cr and O, which VASP finds with a GGA's potential in every method. It leaves out the frozen core's polarisation at Al. No zero-field splitting is given, since this method can't give one for spins on heavier atoms or on separate anions. The calculation is scalar-relativistic, with no spin–orbit coupling, and so has no g shift and no orbital term. It has no vibrations either. Nuclear spins, moments and abundances are from EasySpin's table, after Stone (IAEA INDC(NDS)-0658 and 0650).", "lab_check": "For transition-metal guests' own nuclei, the method missed its check against 28 measured couplings: HSE06's median error in a coupling's size was 39%, with 8 within 30%. DD-PBE0's was 39%, r²SCAN's 51% and PBEsol's 48%. Even the 16 d³ and d⁵ ions of V to Fe, which have little orbital moment, were all too small in size in HSE06, by 30 to 57%. The 5 d⁷ and d⁸ ions of Co, Ni and Cu, whose orbital term is left out, were all too large, by 15 to 216%. For nuclei other than transition-metal guests' own, the method passed its check against 73 measured couplings of 45 centres: HSE06's median error in a coupling's size was 7%, with 65 within 30%. DD-PBE0's was 7%, r²SCAN's 10% and PBEsol's 19%. HSE06's median error in 16 measured quadrupole couplings' sizes was 8%, and 58 of 71 centres had the point group of their source's model. Signs weren't checked, and many of the measured values were read from abstracts or from others' tables. Another 8 measured centres have no finished calculation.", "known_error": "In tests in HSE06 on a few centres, the largest coupling of the atom with the most spin changed by up to 7% in a cell twice as large (5 centres, in SiC, AlN, Si₃N₄ and HfO₂), by up to 3% with a higher cutoff and finer grids (9 centres), and by under 1% when relaxed further (10). In the first two of those tests, weaker couplings changed by up to 11% and 6%. All of those were at the Γ point. For five more centres in smaller cells of InGaZnO₄, In₂O₃ and ZnO, three of them at a mean-value point, the higher cutoff and finer grids changed none by over 4%. In narrower gaps the spin reaches further, and the errors are larger: for Se⁺ in Si, in PBEsol, 512 sites on a mesh changed the nearest Si's coupling by about 20%, and a weaker one by over a factor of two. Each PAW file was tested on a few small radicals or free ions, against all-electron X2C in PySCF in the same functional, with the coupling's operator by our own code. Each isotope below has VASP's error in a for the worst test with s-like spin, and for the worst with pure p or d spin, whose a comes from polarisation alone, where there was such a test. Those errors are percentages of the all-electron HSE06 value, and a positive one lies on the side away from zero. With p or d spin, much of r²SCAN's and PBEsol's difference from HSE06 in a is this error in the core's treatment, so b and the atoms' spins compare the functionals more fairly. The field gradients weren't tested in that way. Quadrupole couplings of B, Zn, Ga, Ge and In may be somewhat off. Searching 47 defects again, with three times the random moves, found a state that was over 0.1 eV lower at 5 of their 154 stable charges (3%), all in oxides.", "definitions": "Couplings are for H = S·A·I, with the state's whole spin S, and include the sign of the isotope's magnetic moment. The isotropic part a is the contact term. The axial part b is half of the dipolar principal value of largest size, so an axial tensor has a + 2b along its axis and a − b across it. At g = 2, 28.0 MHz splits a line by 1 mT. Vzz is the electric field gradient's principal value of largest size, and η is |Vxx − Vyy|/|Vzz|. In the methods other than HSE06, b and Vzz are from the principal values whose axes lie nearest to HSE06's. An atom's spin is the net spin, in electrons, of all the space that is nearer to it than to any other atom, so a vacancy's is shared among its neighbours. The parts by angular momentum are those within its PAW sphere, which misses much of a diffuse orbital and can take in some of a neighbour's. Places are in Å from the defect's middle. They and the axes are in the Cartesian frame of the primitive cell below. A small v is a vacancy.", "notes": ["Spin lies in the d shell of Cr. Except in high-spin d⁵ and octahedral d³, the missing orbital term can change its couplings by up to a factor of three, or even their sign.", "The quadrupole coupling of Al may be somewhat too small, through its PAW file."], "structure_in_HSE06": {"in_words": "One Cr lies 0.51 Å from a 6-fold site of Al, with 6 O at 2.01 to 2.50 Å.", "atoms_as_element_x_y_z_spin": ["Cr 0.00 0.00 0.00 4.37", "O 1.10 -1.64 0.36 0.08", "O 0.87 1.78 0.36 0.08", "O -1.98 -0.13 0.36 0.08", "O 1.55 -0.02 -1.96 0.05", "O -0.80 -1.33 -1.96 0.05", "O -0.76 1.36 -1.96 0.05"]}, "spin_on_all_atoms_by_element": {"HSE06": {"Al": 0.08, "Cr": 4.37, "O": 0.55}, "DD-PBE0": {"Al": 0.08, "Cr": 4.39, "O": 0.53}, "r²SCAN": {"Al": 0.09, "Cr": 4.33, "O": 0.58}, "PBEsol": {"Al": 0.12, "Cr": 4.24, "O": 0.64}}, "isotopes": {"⁵³Cr": {"I": "3/2", "γ/2π_MHz/T": -2.411, "Q_barn": -0.15, "natural_abundance_percent": 9.501, "tests_on_radicals": {"with pure d spin": {"all_electron_a_in_HSE06_MHz": 62.9, "VASP's_error_percent": {"HSE06": 1, "r²SCAN": 27, "PBEsol": 7}}}}, "¹⁷O": {"I": "5/2", "γ/2π_MHz/T": -5.774, "Q_barn": -0.0256, "natural_abundance_percent": 0.038, "tests_on_radicals": {"with s-like spin": {"all_electron_a_in_HSE06_MHz": -275, "VASP's_error_percent": {"HSE06": 3, "r²SCAN": 15, "PBEsol": 6}}, "with pure p spin": {"all_electron_a_in_HSE06_MHz": -58.8, "VASP's_error_percent": {"HSE06": 5, "r²SCAN": 69, "PBEsol": 19}}, "VASP's_error_in_b_in_HSE06_percent": 2}}, "²⁷Al": {"I": "5/2", "γ/2π_MHz/T": 11.103, "Q_barn": 0.1466, "natural_abundance_percent": 100.0, "tests_on_radicals": {"with s-like spin": {"all_electron_a_in_HSE06_MHz": 640, "VASP's_error_percent": {"HSE06": -1, "r²SCAN": -5, "PBEsol": 0}}, "with pure p spin": {"all_electron_a_in_HSE06_MHz": -118, "VASP's_error_percent": {"HSE06": 4, "r²SCAN": 11, "PBEsol": -4}}, "VASP's_error_in_b_in_HSE06_percent": 0}}}, "about_the_shells": "No symmetry was imposed on the runs. The approximate point group has those of the crystal's operations that keep the nearby atoms within 0.07 Å (0.2 Å in a flexible network, if its bonds match), and the main spins and their couplings within 15%, in HSE06 or on a mesh if one was run. Spins and tensors are averaged over it, since the supercell and its k-point often have less symmetry than the defect. Where they split like nuclei by more than that, the group found is too low. A shell is the nuclei of one element that lie about as far from the defect's middle and whose principal values match within about 5% of the largest, by symmetry or by chance. Its values are their mean, and its place, neighbours and axis are those of one of them. Only the defect's own atoms, those with the most spin and the most strongly coupled are given, and none that lies nearly as close to the defect's image in the next cell. The values are for one frozen structure, whose spin can be gathered on fewer atoms than ESR finds. A real centre that hops or tunnels between like distortions shows their average, and one on another of the host's sites may differ.", "approximate_point_group": "C3", "shells": [{"nucleus": "⁵³Cr", "count": 1, "role": "the defect's own and the one with the most spin in HSE06", "place_Å": "0.00 0.00 0.00", "neighbours": "3 O at 2.01 Å", "spin_on_each_atom": {"HSE06": 4.371, "DD-PBE0": 4.393, "r²SCAN": 4.334, "PBEsol": 4.236}, "spin_in_its_sphere_in_HSE06": {"s": 0.041, "p": 0.058, "d": 4.179}, "isotropic_a_MHz": {"HSE06": 15.4, "DD-PBE0": 16.9, "r²SCAN": 8.33, "PBEsol": 10.8}, "core's_part_of_a_in_HSE06_MHz": 47.0, "axial_b_MHz": {"HSE06": 1.11, "DD-PBE0": 1.18, "r²SCAN": 1.21, "PBEsol": 0.91}, "principal_values_in_HSE06_MHz": [17.6, 14.3, 14.3], "axis_of_b_in_HSE06": "0.00 0.00 1.00", "quadrupole_coupling_eQVzz/h_MHz": {"HSE06": -33.7, "DD-PBE0": -34.4, "r²SCAN": -34.9, "PBEsol": -30.4}, "η_in_HSE06": 0.0}, {"nucleus": "¹⁷O", "count": 3, "place_Å": "-0.80 -1.33 -1.96", "from_the_nearest_atom_with_the_most_spin_Å": 2.5, "neighbours": "3 Al at 1.78 to 1.87 Å", "spin_on_each_atom": {"HSE06": 0.047, "DD-PBE0": 0.046, "r²SCAN": 0.049, "PBEsol": 0.054}, "spin_in_its_sphere_in_HSE06": {"s": 0.005, "p": 0.016}, "isotropic_a_MHz": {"HSE06": -9.07, "DD-PBE0": -8.77, "r²SCAN": -10.6, "PBEsol": -10.8}, "core's_part_of_a_in_HSE06_MHz": 0.45, "axial_b_MHz": {"HSE06": -1.12, "DD-PBE0": -1.12, "r²SCAN": -1.2, "PBEsol": -1.16}, "principal_values_in_HSE06_MHz": [-11.3, -7.99, -7.91], "axis_of_b_in_HSE06": "0.30 0.47 0.83", "quadrupole_coupling_eQVzz/h_MHz": {"HSE06": 3.1, "DD-PBE0": 3.13, "r²SCAN": 2.93, "PBEsol": 2.8}, "η_in_HSE06": 0.59}, {"nucleus": "¹⁷O", "count": 3, "place_Å": "-0.93 1.39 2.48", "from_the_nearest_atom_with_the_most_spin_Å": 2.99, "neighbours": "4 Al at 1.86 to 1.98 Å", "spin_on_each_atom": {"HSE06": 0.03, "DD-PBE0": 0.029, "r²SCAN": 0.033, "PBEsol": 0.035}, "spin_in_its_sphere_in_HSE06": {"s": 0.002, "p": 0.009}, "isotropic_a_MHz": {"HSE06": -4.55, "DD-PBE0": -4.28, "r²SCAN": -5.69, "PBEsol": -6.06}, "core's_part_of_a_in_HSE06_MHz": 0.28, "axial_b_MHz": {"HSE06": -0.74, "DD-PBE0": -0.74, "r²SCAN": -0.81, "PBEsol": -0.74}, "principal_values_in_HSE06_MHz": [-6.02, -3.85, -3.77], "axis_of_b_in_HSE06": "-0.31 0.55 0.78", "quadrupole_coupling_eQVzz/h_MHz": {"HSE06": 2.27, "DD-PBE0": 2.27, "r²SCAN": 2.17, "PBEsol": 2.11}, "η_in_HSE06": 0.42}, {"nucleus": "²⁷Al", "count": 3, "place_Å": "2.40 -1.43 1.63", "from_the_nearest_atom_with_the_most_spin_Å": 3.24, "neighbours": "6 O at 1.83 to 1.99 Å", "spin_on_each_atom": {"HSE06": 0.003, "DD-PBE0": 0.003, "r²SCAN": 0.003, "PBEsol": 0.004}, "spin_in_its_sphere_in_HSE06": {"s": 0.001, "p": 0.001, "d": 0.001}, "isotropic_a_MHz": {"HSE06": 2.16, "DD-PBE0": 2.05, "r²SCAN": 2.27, "PBEsol": 2.71}, "axial_b_MHz": {"HSE06": 0.59, "DD-PBE0": 0.59, "r²SCAN": 0.58, "PBEsol": 0.58}, "principal_values_in_HSE06_MHz": [3.34, 1.65, 1.49], "axis_of_b_in_HSE06": "0.75 -0.37 0.55", "quadrupole_coupling_eQVzz/h_MHz": {"HSE06": -7.4, "DD-PBE0": -7.48, "r²SCAN": -7.11, "PBEsol": -7.07}, "η_in_HSE06": 0.16}, {"nucleus": "²⁷Al", "count": 3, "place_Å": "2.40 1.38 1.16", "from_the_nearest_atom_with_the_most_spin_Å": 3.01, "neighbours": "6 O at 1.78 to 2.02 Å", "spin_on_each_atom": {"HSE06": 0.009, "DD-PBE0": 0.008, "r²SCAN": 0.009, "PBEsol": 0.011}, "spin_in_its_sphere_in_HSE06": {"p": 0.001, "d": 0.002}, "isotropic_a_MHz": {"HSE06": 0.86, "DD-PBE0": 0.77, "r²SCAN": 0.93, "PBEsol": 1.48}, "axial_b_MHz": {"HSE06": 0.68, "DD-PBE0": 0.68, "r²SCAN": 0.67, "PBEsol": 0.68}, "principal_values_in_HSE06_MHz": [2.22, 0.34, 0.02], "axis_of_b_in_HSE06": "0.80 0.48 0.37", "quadrupole_coupling_eQVzz/h_MHz": {"HSE06": -6.11, "DD-PBE0": -6.19, "r²SCAN": -5.84, "PBEsol": -5.78}, "η_in_HSE06": 0.53}, {"nucleus": "¹⁷O", "count": 3, "place_Å": "3.12 -0.11 0.33", "from_the_nearest_atom_with_the_most_spin_Å": 3.14, "neighbours": "4 Al at 1.84 to 1.99 Å", "spin_on_each_atom": {"HSE06": 0.013, "DD-PBE0": 0.012, "r²SCAN": 0.013, "PBEsol": 0.015}, "spin_in_its_sphere_in_HSE06": {"s": 0.001, "p": 0.003}, "isotropic_a_MHz": {"HSE06": -1.21, "DD-PBE0": -1.12, "r²SCAN": -1.51, "PBEsol": -1.63}, "core's_part_of_a_in_HSE06_MHz": 0.1, "axial_b_MHz": {"HSE06": -0.43, "DD-PBE0": -0.44, "r²SCAN": -0.46, "PBEsol": -0.43}, "principal_values_in_HSE06_MHz": [-2.08, -0.8, -0.74], "axis_of_b_in_HSE06": "0.98 -0.13 0.14", "quadrupole_coupling_eQVzz/h_MHz": {"HSE06": 2.22, "DD-PBE0": 2.22, "r²SCAN": 2.1, "PBEsol": 2.08}, "η_in_HSE06": 0.41}, {"nucleus": "²⁷Al", "count": 3, "place_Å": "0.00 -2.75 -2.70", "from_the_nearest_atom_with_the_most_spin_Å": 3.85, "neighbours": "6 O at 1.78 to 2.00 Å", "spin_on_each_atom": {"HSE06": 0.002, "DD-PBE0": 0.002, "r²SCAN": 0.002, "PBEsol": 0.003}, "spin_in_its_sphere_in_HSE06": {"s": 0.001, "p": 0.001}, "isotropic_a_MHz": {"HSE06": 1.34, "DD-PBE0": 1.18, "r²SCAN": 1.65, "PBEsol": 2.27}, "axial_b_MHz": {"HSE06": 0.34, "DD-PBE0": 0.34, "r²SCAN": 0.33, "PBEsol": 0.33}, "principal_values_in_HSE06_MHz": [2.02, 1.08, 0.93], "axis_of_b_in_HSE06": "-0.10 0.75 0.66", "quadrupole_coupling_eQVzz/h_MHz": {"HSE06": -6.08, "DD-PBE0": -6.14, "r²SCAN": -5.83, "PBEsol": -5.84}, "η_in_HSE06": 0.46}, {"nucleus": "²⁷Al", "count": 3, "place_Å": "-2.32 -1.34 -1.02", "from_the_nearest_atom_with_the_most_spin_Å": 2.87, "neighbours": "6 O at 1.80 to 2.10 Å", "spin_on_each_atom": {"HSE06": 0.007, "DD-PBE0": 0.007, "r²SCAN": 0.007, "PBEsol": 0.01}, "spin_in_its_sphere_in_HSE06": {"d": 0.002}, "isotropic_a_MHz": {"HSE06": 0.33, "DD-PBE0": 0.21, "r²SCAN": 0.52, "PBEsol": 1.32}, "axial_b_MHz": {"HSE06": 0.78, "DD-PBE0": 0.78, "r²SCAN": 0.77, "PBEsol": 0.79}, "principal_values_in_HSE06_MHz": [1.89, -0.51, -0.38], "axis_of_b_in_HSE06": "0.82 0.45 0.35", "quadrupole_coupling_eQVzz/h_MHz": {"HSE06": -3.38, "DD-PBE0": -3.41, "r²SCAN": -3.21, "PBEsol": -3.23}, "η_in_HSE06": 0.92}], "agreement_between_methods": {"about": "Each is against HSE06. The overlap is 1 − Σ|s − s′|/Σ(|s| + |s′|) over all atoms, and is 1 where their spins are the same. The counts and the mean are over the shells above that have a principal value of 5 MHz or more in HSE06, and the mean is of the changes' sizes, in the principal value whose axis lies nearest to that of HSE06's largest.", "DD-PBE0": {"overlap_of_the_atoms'_spins": 1.0, "shells_with_the_same_sign_of_a": "3 of 3", "same_strongest_shell": true, "mean_change_in_the_largest_principal_value_percent": 5}, "r²SCAN": {"overlap_of_the_atoms'_spins": 0.99, "shells_with_the_same_sign_of_a": "3 of 3", "same_strongest_shell": false, "mean_change_in_the_largest_principal_value_percent": 25}, "PBEsol": {"overlap_of_the_atoms'_spins": 0.97, "shells_with_the_same_sign_of_a": "3 of 3", "same_strongest_shell": false, "mean_change_in_the_largest_principal_value_percent": 23}}, "host_crystal": {"space_group": "R-3c", "primitive_cell_Å": ["-4.7596 0.0000 0.0000", "2.3798 -4.1219 0.0000", "-2.3798 1.3740 4.3321"], "supercell_matrix": [[-2, -3, -1], [0, 2, -1], [3, 0, -1]], "nearest_image_Å": 12.7}, "run_times": ["a rough start in PBEsol or PBEsol+U, an HSE06 relaxation, and the couplings in HSE06 and then in the three other methods, in VASP (190 atoms): 4,164 s on 16 vCPUs (Intel Xeon)."]}